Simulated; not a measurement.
{"formula": "C10H12CdN4O4", "space_group": "P-1", "property": "electric field gradients and quadrupole couplings", "method": {"name": "r²SCAN+rVV10", "program": "dft", "known_error": "In our tests on 74 crystals, 83 quadrupole couplings of various elements lay typically 10% from the measured ones, and within 25% four times in five, though small ones can be far off."}, "notes": ["The gradients are for atoms at rest. Vzz is the tensor's principal value of largest size. A coupling is the size of eQVzz/h, for the isotope's tabulated quadrupole moment Q (Stone, IAEA, INDC(NDS)-0833, 2021). A site's number counts its element's sites in the structure's order.", "Our tests had no ²H, and no ¹⁴N in a molecule. Where water or a CH₃, NH₃ or NH₄ group turns, a measured coupling is an average, and can be far smaller.", "The remaining notes are on the crystal's structure and ground state.", "The gap in r²SCAN+rVV10 is typically 20 to 30% too narrow, by our tests."], "caution": "Some of these results are doubtful; see the notes after them.", "values": {"sites": {"Cd": {"Vzz_1e21_V_per_m2": 6.24, "asymmetry": 0.76}, "C1": {"Vzz_1e21_V_per_m2": 1.15, "asymmetry": 0.28}, "C2": {"Vzz_1e21_V_per_m2": -1.72, "asymmetry": 0.63}, "C3": {"Vzz_1e21_V_per_m2": -2.0, "asymmetry": 0.01}, "C4": {"Vzz_1e21_V_per_m2": 4.18, "asymmetry": 0.4}, "C5": {"Vzz_1e21_V_per_m2": 0.82, "asymmetry": 0.84}, "O1": {"Vzz_1e21_V_per_m2": -12.4, "asymmetry": 0.6, "isotope": "17O", "quadrupole_coupling_size_MHz": 7.67, "highest_NQR_line_MHz": 2.17}, "O2": {"Vzz_1e21_V_per_m2": -12.9, "asymmetry": 0.63, "isotope": "17O", "quadrupole_coupling_size_MHz": 7.97, "highest_NQR_line_MHz": 2.24}, "N1": {"Vzz_1e21_V_per_m2": 7.15, "asymmetry": 0.86, "Vzz_axis": "at 54° to its shortest bond (to C)", "isotope": "14N", "quadrupole_coupling_size_MHz": 3.53, "highest_NQR_line_MHz": 3.41}, "N2": {"Vzz_1e21_V_per_m2": 5.8, "asymmetry": 0.61, "Vzz_axis": "at 78° to the line to its nearest atom, an H", "isotope": "14N", "quadrupole_coupling_size_MHz": 2.86, "highest_NQR_line_MHz": 2.58}, "H1": {"Vzz_1e21_V_per_m2": 2.95, "asymmetry": 0.07, "isotope": "2H", "quadrupole_coupling_size_MHz": 0.204, "highest_NQR_line_MHz": 0.157}, "H2": {"Vzz_1e21_V_per_m2": 2.81, "asymmetry": 0.03, "isotope": "2H", "quadrupole_coupling_size_MHz": 0.194, "highest_NQR_line_MHz": 0.147}, "H3": {"Vzz_1e21_V_per_m2": 2.96, "asymmetry": 0.09, "isotope": "2H", "quadrupole_coupling_size_MHz": 0.205, "highest_NQR_line_MHz": 0.158}, "H4": {"Vzz_1e21_V_per_m2": 2.24, "asymmetry": 0.2, "isotope": "2H", "quadrupole_coupling_size_MHz": 0.155, "highest_NQR_line_MHz": 0.124}, "H5": {"Vzz_1e21_V_per_m2": 2.71, "asymmetry": 0.04, "isotope": "2H", "quadrupole_coupling_size_MHz": 0.188, "highest_NQR_line_MHz": 0.142}, "H6": {"Vzz_1e21_V_per_m2": 2.86, "asymmetry": 0.04, "isotope": "2H", "quadrupole_coupling_size_MHz": 0.198, "highest_NQR_line_MHz": 0.15}}}, "structure": {"cell": {"a": 5.011, "b": 6.731, "c": 10.36, "alpha": 74.21, "beta": 84.81, "gamma": 68.72}, "sites": [["Cd", "1a", 0, 0, 0], ["C", "2i", 0.0427, 0.0159, 0.4304], ["C", "2i", 0.0324, 0.0615, 0.669], ["C", "2i", 0.2157, 0.133, 0.3636], ["C", "2i", 0.3647, 0.319, 0.9058], ["C", "2i", 0.456, 0.4723, 0.7907], ["O", "2i", 0.133, 0.2934, 0.8931], ["O", "2i", 0.4786, 0.7725, 0.9891], ["N", "2i", 0.0842, 0.0047, 0.2141], ["N", "2i", 0.2334, 0.1225, 0.2355], ["H", "2i", 0.1632, 0.1607, 0.6626], ["H", "2i", 0.3289, 0.6403, 0.7959], ["H", "2i", 0.3246, 0.2211, 0.3983], ["H", "2i", 0.3483, 0.1813, 0.1542], ["H", "2i", 0.3183, 0.5534, 0.2013], ["H", "2i", 0.5922, 0.5469, 0.3049]], "relaxed_in": "r²SCAN+rVV10", "starting_structure": "a measured one from the Crystallography Open Database"}, "ground_state": {"method": "r²SCAN+rVV10", "program": "dft", "energy_above_hull_meV_per_atom": 179, "magnetic_order": "none"}, "notes_on_the_results": {"notes": ["By Löwdin's projections, N1's p orbital along the axis of Vzz holds 1.02 electrons, and the two across it 1.42 each on average; N2's p orbital along the axis of Vzz holds 1.07 electrons, and the two across it 1.39 each on average. These counts move charge from anions to cations, so they compare only between sites with like neighbours, and to about 0.03 electron. In our tests such counts followed large changes of a gradient, but not always those of about 10%.", "Where the asymmetry is near 1, Vzz's sign and axis say little.", "The remaining notes are on the crystal's structure and ground state.", "Its volume ends 7% smaller and its cell's b ends 7% shorter than in the measured structure from which it began. The calculation leaves out thermal and zero-point expansion."]}, "run_times": {"this_property": ["r²SCAN+rVV10 single point with electric field gradients (31 atoms, 144 k-points): 17 s on 16 vCPUs (AMD EPYC).", "r²SCAN+rVV10 single point (31 atoms, 144 k-points): 31 s on 16 vCPUs (AMD EPYC).", "Together these used 13 vCPU-minutes."]}}